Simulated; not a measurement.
{"formula": "Hf3AlN", "space_group": "Cmcm", "property": "dilute substitutional solute", "of": {"solute": "Co"}, "method": {"name": "r²SCAN supercell, relaxed in a fixed cell and corrected for its strain", "program": "our DFT code", "known_error": "In pure non-magnetic metals, plain r²SCAN missed 22 measured heats of solution by 0.13 eV on average and up to 0.5, 32 changes of volume by 0.6 Å³ and up to 3.8, with transition metals' the worst, and 18 bindings with a vacancy by 0.07 eV and up to 0.2, and all three heats at saturation were 0.3 to 0.7 eV too high; no compound was checked."}, "notes": ["One atom of Co took the place of one of Al or N or Hf in a supercell of 60 atoms that repeats every 9.9 Å, and the atoms were relaxed in the fixed cell. Each of four unlike sites was calculated.", "An element's sites are numbered in the order in which the structure lists them.", "The values leave out spin–orbit coupling."], "values": {"replaces": "Al", "heat_of_solution_from_its_element_eV": -0.19, "chemical_potential_of_the_replaced_atom_for_that_heat_from_its_element_eV": -1.05, "heat_of_solution_at_saturation_eV": 0.63, "change_of_volume_Å3_per_solute_atom": -4.1, "solute_moment_μB": 1.4}, "structure": {"cell": {"a": 3.308, "b": 11.345, "c": 8.856}, "sites": [["Hf", "4c", 0, 0.0434, 0.25], ["Hf", "8f", 0, 0.3714, 0.0421], ["Al", "4c", 0, 0.7468, 0.25], ["N", "4a", 0, 0, 0]], "relaxed_in": "r²SCAN", "starting_structure": "a calculated one from the Materials Project"}, "ground_state": {"method": "r²SCAN", "program": "our DFT code", "energy_above_hull_meV_per_atom": 0, "magnetic_order": "none"}, "repeats": [{"of": "a solute", "report": ["Co as a solute, by VASP in r²SCAN, with the atoms where our DFT code left them, and our DFT code's values in brackets: its heat of solution is −0.19 eV (−0.19), its heat at saturation is 0.63 eV (0.63) and it changes the volume by −4.2 Å³ (−4.1).", "Only the sites that gave those values were repeated. The repeat keeps the first calculation's atoms and supercell, so it doesn't show whether a lower form was missed, or test the supercell's size. It takes the first calculation's corrections for finer k-points and for the cell's swelling, its bulk modulus, and its chemical potentials as counted from the elements."], "run_times": {"this_calculation": ["Our DFT code, r²SCAN single point (10 atoms, 96 k-points): 7 s on 4 vCPUs (AMD EPYC 9R45)."]}}], "notes_on_the_results": {"notes": ["Its heat of solution on Al is −0.19 eV, counted from ferromagnetic fcc Co (space group Fm-3m, lower in r²SCAN than its usual form), so dissolving it gives off heat. That is for the growth of the host that favours the solute most, with a chemical potential, counted from the element at 0 K, of −1.05 eV for Al, in equilibrium with solid Hf₃N from Alexandria. The heat would be 1.54 eV on N, 2.04 eV on Hf2 and 2.04 eV on Hf1, in the growth that favours each. So those differences needn't be site preferences. The Co prefers the site of Al to that of N by 1.72 eV where the host is grown poorest in Al, the site of Al to that of N by 1.70 eV where it is poorest in N, and the site of Al to that of Hf2 by 1.72 eV where it is poorest in Hf. At saturation the heat on Al is 0.63 eV, with chemical potentials, counted from the elements at 0 K, of −0.56 eV for Co and −0.79 eV for Al, in equilibrium with solid Hf₃CoN from Alexandria. That heat depends on how stable solid Hf₃CoN really is, for which only a predicted structure was used. The higher the heat at saturation, the less dissolves. r²SCAN puts the magnetic metal Co too low in energy beside many of its compounds, so a heat that is counted from it may be some tenths of an eV too high, above all where the solute loses its moment.", "With the Co on Al, relaxing moves the nearest atoms: 9 Hf by between 0.10 Å inwards and 0.04 Å outwards; 2 Al by 0.03 Å outwards. The Co ends 0.04 Å off the site, and as nearest neighbours has 9 Hf at 2.72 to 3.44 Å and 2 Al at 3.34 Å. By the cell's stress and the host's bulk modulus, each atom of Co would shrink the crystal by 4.1 Å³, or 25% of a mean atom's volume. The Co has a moment of 1.38 μB. A real solute's may fluctuate or be screened, which this calculation can't show, and its size and heat depend on it. The cell has a net moment of 1.12 μB, along the solute's.", "On N the Co would change the volume by +14.9 Å³, has next to no moment, and has 6 Hf at 2.35 to 2.41 Å. On Hf2 it would change the volume by −6.5 Å³, has a moment of 1.78 μB, and has 2 N at 2.35 Å and 3 Al at 2.67 to 2.81 Å. On Hf1 it would change the volume by −5.1 Å³, has a moment of 1.89 μB, and has 2 N at 2.29 Å.", "No site between the atoms was calculated. Each cell was relaxed again after the Co had been pushed 0.3 Å off its place, so that no symmetry could hold it. That gained no more than 0.02 eV. A lower form may still have been missed. Zero-point motion and the entropy of vibrations are left out."]}, "run_times": {"this_property": ["Our DFT code, r²SCAN single point (10 atoms, 864 k-points): 23 s on 4 vCPUs (AMD EPYC 9R45).", "Our DFT code, r²SCAN single point, 10 runs: from 13 s (10 atoms, 864 k-points) to 11 min (60 atoms, 144 k-points, spin-polarised) on 16 vCPUs (AMD EPYC), summing to 33 min.", "Our DFT code, r²SCAN relaxation in a fixed cell, 17 runs (60 atoms, 16 k-points): from 33 s (5 steps) to 6.3 min (spin-polarised, 8 steps) on 16 vCPUs (AMD EPYC), summing to 35 min.", "Its runs, timed or not, include those on the perfect crystal, but not any shared ones behind its elements' energies and its competing phases."]}}